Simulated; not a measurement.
{"formula": "KZn(BH4)Cl2", "space_group": "P2_1/m", "property": "surface energy and band edges", "of": {"face": "(1 0 0)", "termination": "half a plane of K, with H at 0.56 Å and Cl at 0.92 Å beneath it as cut"}, "method": {"name": "r²SCAN on a slab, with HSE06 for the band edges that are marked so", "program": "dft", "known_error": "In our tests on ten faces, ionisation energies were on average 0.4 eV off in HSE06 and 0.8 in r²SCAN, and up to 1.1 and 1.7 too low (MgO), and seven faces' affinities 0.3 and 0.4 eV off on average, and up to 0.9 and 1.2; the surface energy is untested."}, "notes": ["The cut leaves half of one plane on each side, and a face that ends in a whole plane can have very different values.", "The slab is bare and stoichiometric. A learned potential (PET-OMat) chose its cut and starting positions, from which r²SCAN relaxed it, with its middle held. A reconstruction may have been missed.", "The remaining notes are on the crystal's structure and ground state.", "The gap in r²SCAN is typically 20 to 30% too narrow, by our tests."], "caution": "Some of these results are doubtful; see the notes after them.", "values": {"surface_energy_J_per_m2": null, "ionisation_energy_eV": 5.85, "electron_affinity_eV": 0.15, "ionisation_energy_hse06_eV": 6.43, "electron_affinity_hse06_eV": -0.05, "tensile_surface_stress_averaged_over_directions_N_per_m": -0.1, "outer_atoms_move_out_from_slab_middle_A": {"K": -0.45}}, "structure": {"cell": {"a": 6.414, "b": 6.007, "c": 8.331, "beta": 103.99}, "sites": [["K", "2e", 0.0031, 0.25, 0.2756], ["Zn", "2e", 0.4917, 0.25, 0.6681], ["B", "2e", 0.7196, 0.25, 0.9087], ["H", "2e", 0.6386, 0.25, 0.0247], ["H", "2e", 0.9125, 0.25, 0.9356], ["H", "4f", 0.3414, 0.5761, 0.1722], ["Cl", "2e", 0.1441, 0.25, 0.6645], ["Cl", "2e", 0.5571, 0.25, 0.4162]], "relaxed_in": "r²SCAN", "starting_structure": "a calculated one from the Materials Project", "slab": {"atoms": 54, "thickness_A": 18.7, "surface_cell": {"a": 6.01, "b": 8.33, "gamma": 90.0}}}, "ground_state": {"method": "r²SCAN", "program": "dft", "energy_above_hull_meV_per_atom": 25, "magnetic_order": "none"}, "notes_on_the_results": {"notes": ["Relaxed in a learned potential, the crystal would itself distort in this face's cell. That may have lowered the surface energy by up to 0.02 J/m², so it isn't given as a value. The slab's free planes may have distorted too, so its other values are less sure.", "The face is weakly bound and r²SCAN lacks long-range dispersion forces, so its surface energy may be too low.", "The cut breaks 8.0 K–Cl (3.15 to 3.46 Å) bonds per nm², besides 8.0 K–H (3.19 Å) contacts, for the two new faces together."]}, "run_times": {"this_property": ["The learned potential PET-OMat, first guess at the structure, which DFT may not use (18 atoms): 11 s on 4 vCPUs (AMD EPYC).", "The learned potential PET-OMat, screening and relaxations of candidate slabs, 4 runs (at most 128 atoms): from 72 s (1 face) to 10 min (16 faces) on 16 vCPUs (AMD EPYC), summing to 16 min.", "r²SCAN relaxation in a fixed cell, 6 runs (6 k-points, cell with vacuum): from 12 s (36 atoms, 6 steps) to 36 s (54 atoms, 13 steps) on 16 vCPUs, summing to 2.0 min.", "r²SCAN single point, 6 runs (12 k-points, cell with vacuum): from 10 s (36 atoms) to 20 s (54 atoms) on 16 vCPUs, summing to 88 s.", "r²SCAN single point, 5 runs: from 12 s (18 atoms, 48 k-points) to 37 s (36 atoms, 4 k-points, cell with vacuum) on 4 vCPUs (Intel Xeon), summing to 1.9 min.", "r²SCAN single point with band energies, 3 runs (54 atoms, 12 k-points, cell with vacuum): from 28 s (bands at 14 k-points) to 38 s (bands at 16 k-points) on 16 vCPUs, summing to 1.7 min.", "r²SCAN single point with band energies, 2 runs (18 atoms, bands at 1 k-point): 7 s (18 k-points) and 14 s (24 k-points) on 4 vCPUs (Intel Xeon).", "HSE06 single point with band energies (18 atoms, 18 k-points, bands at 1 k-point): 12 s on 16 vCPUs (AMD EPYC).", "HSE06 single point, 2 runs (36 atoms, 4 k-points, cell with vacuum): 29 to 32 s each on 16 vCPUs (AMD EPYC).", "Together these used 6.1 vCPU-hours.", "These runs were for 3 cuts of its faces together."]}}